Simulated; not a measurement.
{"formula": "BaGeO3", "space_group": "C2/c", "property": "point defect", "of": {"defect": "N on O's site", "site": ["O", "8f", 0.1093, 0.3078, 0.7484]}, "method": {"name": "r²SCAN supercell at one k-point, searched from several starting structures in PBEsol, relaxed in VASP, given its energies by single points in our DFT code, corrected for its size, and set against HSE06's band edges", "program": "VASP 6.6.1 for the supercells' structures, with our DFT code for their energies, our DFT code for the band edges and the permittivity, and pydefect 0.10.1 for the correction", "known_error": "Twenty-four acceptors' levels were 0.26 eV from measured ones on average, and mostly too deep; formation energies were 0.5 eV off for Schottky and Frenkel pairs, nearly all in halides, and a like calculation of neutral oxygen vacancies was 0.8 eV off. All those tests but the oxygen vacancies' had VASP's energies for the supercells, and not our DFT code's. The cells weren't relaxed again in our DFT code, which would usually change the energies only slightly. A capture's relaxation and emission peak are more sensitive to that."}, "notes": ["The remaining notes are on the crystal's structure and ground state.", "The gap in r²SCAN is typically 20 to 30% too narrow, by our tests."], "caution": "Some of these results are doubtful; see the notes after them.", "structure": {"cell": {"a": 13.221, "b": 7.651, "c": 11.681, "beta": 111.69}, "sites": [["Ba", "4c", 0.25, 0.25, 0], ["Ba", "8f", 0.0869, 0.2404, 0.4993], ["Ge", "4e", 0, 0.8319, 0.25], ["Ge", "8f", 0.1243, 0.4577, 0.2468], ["O", "4e", 0, 0.3635, 0.25], ["O", "8f", 0.0479, 0.069, 0.8919], ["O", "8f", 0.1093, 0.3078, 0.7484], ["O", "8f", 0.1253, 0.409, 0.1037], ["O", "8f", 0.2212, 0.4085, 0.3885]], "relaxed_in": "r²SCAN", "starting_structure": "a calculated one from the Alexandria database"}, "values": {"host_band_gap_eV": 5.42, "stable_charges": null, "transition_levels": [{"charges": "+2/0", "above_valence_band_eV": null, "below_conduction_band_eV": null}, {"charges": "0/-1", "above_valence_band_eV": 2.35, "below_conduction_band_eV": 3.07}], "formation_energy_with_fermi_level_at_valence_band_top_eV": {"+2": null, "+1": null, "0": 2.92, "-1": 5.27}, "formation_energy_with_fermi_level_in_mid_gap_eV": 2.56, "growth_for_these_energies": {"favours_the_defect": "most", "chemical_potentials_from_elements_at_0_K_eV": {"N": -1.03, "O": -3.0}, "in_equilibrium_with": ["elemental Ge", "N₂ gas at 1000 K and 1 bar", "solid Ba₂GeO₄ from the Materials Project"]}, "unpaired_electrons": {"+2": null, "0": 1, "-1": 0}, "capture_of_a_carrier": {"charge_before": 0, "captures": "electron", "zero_phonon_line_eV": 3.07, "relaxation_energy_eV": 1.12, "mean_phonon_energy_meV": 58, "huang_rhys_factor": null, "classical_barrier_to_nonradiative_capture_eV": null, "emission_peak_if_radiative_eV": 1.95, "emission_width_at_300_K_eV": 0.67}}, "ground_state": {"method": "r²SCAN", "program": "our DFT code", "energy_above_hull_meV_per_atom": 0, "magnetic_order": "none"}, "notes_on_the_results": {"notes": ["Charges from +3 to −1 were calculated, in a supercell of 90 atoms whose images lie 11.7 Å apart. There, at one mean-value k-point, away from Γ, VASP relaxed 18 defect structures with PBEsol, and then, with r²SCAN, the best at each charge that the defect held. A relaxation stops, often at its first step in the second functional, once it is predicted to gain under 4 meV more in the first or 8 meV in the second, and that gain is counted. One that runs out of steps may have up to 50 meV left. The size correction (after Kumagai and Oba) uses a static permittivity of 7.2 to 8.8 by axis. Of three sites it is on the one that is lowest at a charge of −1, by 0.97 and 0.97 eV in PBEsol. Its other charges were started only there, and on another site its levels may differ. Of the five sites that O has, only three were calculated.", "Aligned by the mean electrostatic potential, HSE06's valence-band top lies 0.79 eV below r²SCAN's, and its conduction-band bottom 0.38 eV above r²SCAN's, whose gap is 4.25 eV with the supercell's settings. Unless it is said below, a deep level stays put while those edges move, so its depth changes by that edge's shift.", "The formation energies and levels are from single points in our DFT code with r²SCAN, at the same k-point, on the structures that VASP relaxed: the perfect cell's and the defect's at charges of +3, +2, +1, 0 and −1. The elements' energies are our DFT code's too, as the chemical potentials are. The structures, the spins, the orbitals that decide which states count and the relaxation that follows a capture are VASP's. So are r²SCAN's own gap and band edges above, and the energy by which the perfect crystal traps a carrier, which therefore compares only roughly with the energies here.", "A charge between +2 and 0 may be stable too.", "At a charge of −1, it has 2 Ge at 1.79 Å, where O had 2 Ge at 1.80 Å. At a charge of 0, with one unpaired electron and 71% of the atoms' spin on one N, it has 2 Ge at 1.86 Å, where O had 2 Ge at 1.80 Å. At a charge of +2, with one unpaired electron and 85% of the atoms' spin on one N and one O, it has 1 O at 1.40 Å and 1 Ge at 1.86 Å, where O had 2 Ge at 1.80 Å (of which 1 Ge is now 2.02 Å away), and one O atom has moved 1.4 Å towards the defect's site.", "At a charge of +1 it or the atoms near it can rearrange, but the best such structure that was found didn't come out stable: it has 1 O at 1.63 Å and 2 Ge at 1.84 to 1.93 Å, where O had 2 Ge at 1.80 Å, and lies 0.3 Å off the site, and one O atom has moved 1.0 Å towards the defect's site.", "At a charge of 0 the defect can capture an electron from the conduction-band bottom, which frees 3.07 eV. The atoms then move, by 2.8 amu^½ Å in mass-weighted distance, and give 1.12 eV to phonons, so the emission peaks at 1.95 eV. Of that relaxation, 0.37 eV is the correction for the cell's size, mostly for the ions' polarisation beyond it. The motion and its forces are only those within the cell. By the forces that set off that motion, the phonons' mean energy is 58 meV. That makes the band 0.60 eV wide at half its height in the cold, and 0.67 eV at 300 K. The classical barrier to capture and the Huang–Rhys factor are too sensitive to the small forces that were left on the initial structure to be given. Any error in HSE06's gap passes into these energies. Stiff modes rule the phonons' mean energy, so a Huang–Rhys factor made from it would be a lower bound. The electron is taken from its band's edge, though by this method it first traps itself in this crystal, by 0.33 eV, which would lower the zero-phonon line by as much. In our tests in GaN, this method's emission peaks were 0.15 to 0.9 eV too low.", "N₂ and O₂ are taken as no richer than at 1000 K and 1 bar, and all else is at 0 K. With the Fermi level less than 0.15 eV below the conduction-band bottom its energy is below zero, so it would form until it had pushed the Fermi level back.", "By this method, the last hole at a charge of +2 is bound hardly more deeply, if at all, than one that traps itself in the perfect crystal, which gains 0.85 eV with its self-interaction avoided. So it may belong or pass to the host, and that charge may not be stable. Only the nearest neighbours are listed, so longer bonds may be left out. HSE06 often makes so wide a gap too narrow, by a few tenths of an eV or, in the widest, by over 2 eV, so levels may lie further from one edge or both than is given, and one just inside the true gap may be missed. The edges' error also passes into the formation energies of charged states, and of those with a shallow or localised carrier.", "With two or more holes, this defect may have a lower structure than the search found, since the atoms around it can then bond or move in more ways than were tried. So the values that this is likeliest to change aren't given, and the others are for the structures that were found."]}, "run_times": {"this_property": ["Our DFT code, r²SCAN single point (30 atoms, 18 k-points): 13 s on 4 vCPUs (AMD EPYC).", "Our DFT code, HSE06 single point with band energies (30 atoms, 15 k-points, bands at 1 k-point): 3.1 min on 16 vCPUs (AMD EPYC).", "Our DFT code, r²SCAN single point with band energies (30 atoms, 42 k-points, bands at 4 k-points): 9 s on 16 vCPUs (AMD EPYC).", "Our DFT code, r²SCAN DFPT Γ-point phonons, permittivity and Born charges with their ground state (30 atoms, 18 k-points, further k-points of its own for the field's response): 1.8 min on 16 vCPUs (AMD EPYC).", "pydefect, finite-size charge corrections, 21 runs: 2 to 4 s each on 4 vCPUs, summing to 54 s.", "Our DFT code, r²SCAN single point, 6 runs (90 atoms, 1 k-point): from 26 s to 5.5 min (spin-polarised, charged cell) on 4 vCPUs (Intel Xeon), summing to 16 min.", "Its runs, timed or not, include those on the perfect crystal, and any on an element, but not those behind its hull of competing phases."]}}